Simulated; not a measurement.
{"formula": "Cs2C3HO3N3·2H2O", "space_group": "Imm2", "property": "refractive index and optical absorption", "method": {"name": "r²SCAN by independent particles, moved to HSE06's gap, without excitons, local fields, phonons or spin–orbit coupling", "program": "dft", "known_error": "In our tests on 54 crystals with direct gaps over 1.2 eV, it missed the refractive index measured below the gap by 3% on average, while Abbe numbers were about a quarter too high, and absorption near the edge was often only half the measured."}, "notes": ["Local fields, which are strong in a molecule or a molecular ion, would lower the index most along its bonds, and can halve the birefringence, though they hardly changed a carbonate's.", "Coordinates of k are in the reciprocal axes of the conventional cell.", "The remaining notes are on the crystal's structure and ground state.", "The gap in r²SCAN is typically 20 to 30% too narrow, by our tests."], "values": {"refractive_index_at_long_wavelengths": 1.6, "electronic_permittivity": 2.57, "refractive_index_at_589_nm": 1.62, "refractive_index_at_589_nm_by_polarisation": {"along a": 1.49, "along b": 1.67, "along c": 1.7}, "birefringence_at_long_wavelengths": 0.19, "birefringence_at_589_nm": 0.207, "abbe_number": 46, "onset_of_direct_absorption_at_1_per_μm_eV": 6.42, "onset_above_band_gap_eV": 0.44, "onset_of_direct_absorption_at_10_per_μm_eV": 6.49, "direct_absorption_at_589_nm_per_μm": 0, "efficiency_of_an_ideal_solar_cell_0.5_μm_thick_by_direct_absorption_percent": 0.0}, "structure": {"cell": {"a": 4.054, "b": 17.995, "c": 6.668}, "sites": [["Cs", "4d", 0, 0.3537, 0], ["C", "2a", 0, 0, 0.2811], ["C", "4d", 0, 0.0669, 0.9854], ["O", "2a", 0, 0, 0.4706], ["O", "4d", 0, 0.1258, 0.8815], ["O", "4d", 0, 0.2836, 0.531], ["N", "2a", 0, 0, 0.885], ["N", "4d", 0, 0.0671, 0.185], ["H", "2a", 0, 0, 0.7316], ["H", "8e", 0.189, 0.3138, 0.4902]], "relaxed_in": "r²SCAN", "starting_structure": "a calculated one from the Open Quantum Materials Database"}, "ground_state": {"method": "r²SCAN", "program": "dft", "energy_above_hull_meV_per_atom": 3, "magnetic_order": "none"}, "notes_on_the_results": {"notes": ["Every transition is moved up by 1.17 eV, which makes the least direct gap 6.25 eV, as in HSE06. The band gap in HSE06 is 5.98 eV, and without phonons nothing is absorbed between the two.", "The transition across r²SCAN's least direct gap, at the zone-boundary point k = (0.5, 0.5, 0.5), is forbidden or nearly so: its Kane energy 2|p|²/m is under 0.01 eV. The first transition at that point whose mean Kane energy is 1 eV or more lies 0.21 eV higher.", "Some polarisation reaches 1 per μm at 6.40 eV, and at 6.72 eV all of them do, a spread of 0.32 eV. By axis, it is first reached at 6.72 eV along a, 6.40 eV along b and 6.49 eV along c.", "Up to 13 eV, the mean ε₂, smoothed by 0.1 eV, has peaks of 4.9 at 7.0 eV, 2.7 at 7.9 eV and 1.3 at 10.1 eV.", "The onsets share the error of HSE06's gap. In our tests on crystals other than halides to which it gave 4 to 6 eV, HSE06 missed 14 measured band gaps by 0.4 eV on average, nearly always too narrow, and 28 edges of absorption by as much, either way."]}, "run_times": {"this_property": ["HSE06 single point with band energies (18 atoms, 36 k-points, bands at 5 k-points): 21 s on 16 vCPUs (AMD EPYC).", "r²SCAN single point with independent-particle optics (18 atoms, 80 k-points, 40-point k-mesh for the optics, 93 bands, k·p interpolation between the k-points): 44 s on 4 vCPUs (AMD EPYC).", "r²SCAN single point with independent-particle optics (18 atoms, 80 k-points, 1 k-point for the optics, 34 empty bands): 23 s on 4 vCPUs (AMD EPYC).", "Together these used 10 vCPU-minutes."]}}